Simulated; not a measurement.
{"formula": "CrTe2", "space_group": "P6_3mc", "property": "a calculation that gave no result", "of": {"calculation": "magnetocrystalline anisotropy", "settings": {"functional": "r2SCAN", "self-consistent": false}}, "method": {"name": "magnetocrystalline anisotropy, for the crystal as relaxed in r²SCAN+rVV10", "program": "dft"}, "notes": ["The remaining notes are on the crystal's structure and ground state.", "r²SCAN+rVV10 can give a metal moments that are too large, or that the real one lacks, and can choose the wrong order.", "r²SCAN's large moments on Cr made several metals' volumes over 5% too large in our tests."], "caution": "The crystal's structure or ground state is in some doubt; see the notes after the results.", "structure": {"cell": {"a": 3.806, "c": 12.603}, "sites": [["Cr", "2b", "1/3", "2/3", 0], ["Te", "2a", 0, 0, 0.1245], ["Te", "2b", "1/3", "2/3", 0.3762]], "relaxed_in": "r²SCAN+rVV10", "starting_structure": "a calculated one from the Open Quantum Materials Database"}, "ground_state": {"method": "r²SCAN+rVV10", "program": "dft", "energy_above_hull_meV_per_atom": 29, "magnetic_order": "ferromagnetic", "kind_of_order_is_decided_in_this_method": false}, "notes_on_the_results": {"notes": ["The anisotropy is not settled, since the spins' response to spin–orbit coupling comes out unstable. An unstable response may be the method's fault, or the calculated collinear order may be no minimum.", "The remaining notes are on the crystal's structure and ground state.", "The crystal's relaxation began in space group Pmn2_1 with 12 atoms in the primitive cell, and ended within 0.03 Å of the higher symmetry of space group P6_3mc.", "Another structure of this formula, one from the Materials Project in space group P-3m1, lies 11 meV per atom below the crystal.", "The magnetic order is undecided, since the lowest states are too close to rank with confidence."]}, "run_times": {"this_calculation": ["r²SCAN single point with force-theorem magnetic anisotropy, stopped by an error, 3 runs (12 atoms, 150 k-points, spin-polarised): 2.1 to 4.7 min each on 16 vCPUs (Intel Xeon), summing to 11 min."]}}